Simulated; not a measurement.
{"material": "amorphous Hf₀.₆La₀.₄O₁.₈ on Si", "family": "amorphous insulators on silicon, germanium and other cubic channels", "design": {"channel": "Si", "host": "Hf", "guest": "La", "share": 0.4, "nitrogen": 0}, "what": "one cell of amorphous Hf₀.₆La₀.₄O₁.₈", "formula": "Hf21La14O63", "method": "Quenched from the melt with the learned potential PET-MAD, which also gave the vibrations, and relaxed with its cell in r²SCAN (our DFT code). The gap with vibrations is from one snapshot, so its difference from the gap at rest is noisy. A gap is at Γ. It passes over one filled level for every 20 anions, and up to as many empty ones that are spread over fewer than ten atoms. The optical permittivity is from r²SCAN in VASP.", "check_against_measurements": {"summary": "This method failed its check, against internal photoemission from one group on 12 channels and photoemission from seven groups on silicon. Between channels, a change in the insulator's conduction edge over the channel's valence edge was 0.68 eV off (root mean square), where 0.5 was allowed and predicting no change gives 0.70. A change of insulator was 0.69 eV off for electrons, against 0.64, and 0.87 for holes, against 0.92. Without silica, both were about twice as far off as predicting no change. Against internal photoemission, the conduction edges of insulators other than silica lay 0.5 eV too low on silicon, on average, and 0.5 eV too high on germanium. Barriers for holes were 0.7 eV too high on average, and Al₂O₃'s and HfO₂'s on silicon 0.9 to 2.3 eV too high. Nine of the alloy channels weren't compared, SiGe among them. The channel's gap, which the barrier for electrons subtracts, is unchecked, as are the density, the permittivity and the bonds.", "properties": {}}, "caveats": ["By our own rule, a cell is partly crystallised if its cations' strongest Bragg peak is over half a perfect crystal's. Glassy ones have 0.15 to 0.4 of it, and some lie between.", "The hybrid's gaps of these glasses can miss those of real films by about 2 eV either way. Silica's is 9.9 eV against a measured 8.9 (Afanas'ev and Stesmans, 2000)."], "quench_ps": 13.8, "partly_crystallised": false, "density_g_cm3": 7.865, "optical_permittivity_zz": 4.146, "gap_ev": {"r2scan": 4.252, "hse06": 5.277, "dielectric_dependent_pbe0": 5.954, "dielectric_dependent_pbe0_with_vibrations": 5.612}, "cations": {"Hf": {"anions_around": 5.905, "median_bond_angstrom": 2.084}, "La": {"anions_around": 7.286, "median_bond_angstrom": 2.511}}, "largest_force_left_ev_angstrom": 0.044, "structure_from_learned_potential": {"lattice_angstrom": [[11.201, 0.0, 0.0], [0.0, 11.201, 0.0], [0.0, 0.0, 11.201]], "sites_fractional": [["Hf", 0.8331, 0.6924, 0.1184], ["Hf", 0.3816, 0.3549, 0.0422], ["Hf", 0.7761, 0.9072, 0.6383], ["La", 0.1717, 0.2083, 0.7893], ["La", 0.9227, 0.6176, 0.8155], ["O", 0.8615, 0.1926, 0.4208], ["O", 0.3818, 0.1845, 0.7347], ["Hf", 0.9755, 0.1068, 0.5426], ["O", 0.9814, 0.2819, 0.6306], ["O", 0.1113, 0.5334, 0.8601], ["O", 0.6263, 0.0799, 0.9946], ["O", 0.2469, 0.3616, 0.1621], ["O", 0.974, 0.7921, 0.1744], ["Hf", 0.2482, 0.3626, 0.335], ["O", 0.6439, 0.2017, 0.7806], ["O", 0.0865, 0.0387, 0.0713], ["O", 0.4159, 0.5134, 0.6376], ["O", 0.2084, 0.3871, 0.645], ["La", 0.6308, 0.8554, 0.9563], ["O", 0.8536, 0.0255, 0.0348], ["La", 0.289, 0.9885, 0.0578], ["O", 0.2239, 0.8137, 0.98], ["Hf", 0.0806, 0.4743, 0.0412], ["O", 0.6847, 0.512, 0.5495], ["La", 0.5488, 0.7424, 0.2565], ["O", 0.9538, 0.1306, 0.8496], ["La", 0.1293, 0.6879, 0.279], ["Hf", 0.7739, 0.1154, 0.875], ["O", 0.9943, 0.5737, 0.6131], ["O", 0.6855, 0.5883, 0.1423], ["O", 0.0154, 0.457, 0.213], ["O", 0.8888, 0.4407, 0.4493], ["O", 0.4448, 0.9712, 0.8803], ["O", 0.4499, 0.798, 0.0803], ["O", 0.9382, 0.1864, 0.2035], ["La", 0.8856, 0.9741, 0.2364], ["Hf", 0.8316, 0.6128, 0.4895], ["O", 0.8374, 0.7576, 0.9559], ["O", 0.3202, 0.4085, 0.8823], ["O", 0.4899, 0.7192, 0.4961], ["Hf", 0.9775, 0.1756, 0.033], ["O", 0.954, 0.9243, 0.5886], ["O", 0.1812, 0.5147, 0.4214], ["O", 0.1663, 0.8337, 0.4509], ["Hf", 0.4871, 0.1447, 0.8732], ["Hf", 0.9214, 0.3322, 0.3004], ["La", 0.0073, 0.9071, 0.9214], ["Hf", 0.2103, 0.0056, 0.4418], ["O", 0.3536, 0.6663, 0.8351], ["O", 0.084, 0.307, 0.9767], ["Hf", 0.4514, 0.1048, 0.3164], ["O", 0.06, 0.7838, 0.755], ["O", 0.5517, 0.3027, 0.9917], ["O", 0.1971, 0.5994, 0.0949], ["O", 0.4869, 0.2417, 0.201], ["O", 0.15, 0.0994, 0.588], ["La", 0.7718, 0.3399, 0.6471], ["La", 0.4315, 0.2957, 0.5786], ["O", 0.969, 0.709, 0.4244], ["O", 0.3455, 0.9434, 0.5622], ["O", 0.757, 0.4881, 0.7842], ["O", 0.3357, 0.6781, 0.3162], ["O", 0.6611, 0.1021, 0.2729], ["O", 0.917, 0.5468, 0.0184], ["Hf", 0.6591, 0.2122, 0.1233], ["La", 0.2914, 0.8689, 0.7615], ["Hf", 0.2636, 0.5275, 0.7586], ["O", 0.6331, 0.2912, 0.4884], ["O", 0.4454, 0.5235, 0.0676], ["O", 0.5162, 0.0961, 0.4871], ["O", 0.4045, 0.445, 0.402], ["O", 0.7444, 0.3408, 0.231], ["O", 0.0863, 0.3043, 0.3991], ["O", 0.2929, 0.0286, 0.2775], ["O", 0.3456, 0.1813, 0.9811], ["O", 0.1839, 0.0127, 0.8447], ["O", 0.778, 0.9452, 0.8138], ["Hf", 0.5103, 0.9025, 0.5141], ["Hf", 0.0598, 0.7585, 0.5759], ["Hf", 0.3427, 0.6727, 0.0134], ["La", 0.6611, 0.4864, 0.9728], ["O", 0.7968, 0.2544, 0.0007], ["O", 0.6008, 0.6652, 0.8878], ["O", 0.7007, 0.9392, 0.4726], ["O", 0.495, 0.9252, 0.3316], ["O", 0.7217, 0.832, 0.16], ["O", 0.8031, 0.7254, 0.6334], ["Hf", 0.3434, 0.6066, 0.4802], ["Hf", 0.6982, 0.1242, 0.4523], ["O", 0.2268, 0.6653, 0.6143], ["Hf", 0.0626, 0.4192, 0.5436], ["O", 0.7256, 0.6466, 0.3571], ["La", 0.5873, 0.6395, 0.6879], ["La", 0.6219, 0.4571, 0.3476], ["O", 0.3271, 0.2152, 0.4083], ["O", 0.7962, 0.0993, 0.6166], ["O", 0.0403, 0.0343, 0.3888], ["O", 0.5932, 0.8621, 0.6716]]}, "structure_after_r2scan": {"lattice_angstrom": [[11.036, 0.108, 0.122], [0.108, 11.187, 0.082], [0.122, 0.082, 11.463]], "sites_fractional": [["Hf", 0.8375, 0.6923, 0.1185], ["Hf", 0.3786, 0.3589, 0.0402], ["Hf", 0.7718, 0.9108, 0.642], ["La", 0.1613, 0.2127, 0.7852], ["La", 0.9148, 0.6213, 0.8126], ["O", 0.8616, 0.195, 0.4163], ["O", 0.3813, 0.1863, 0.741], ["Hf", 0.9751, 0.1054, 0.5361], ["O", 0.98, 0.2778, 0.6252], ["O", 0.107, 0.5367, 0.8595], ["O", 0.6245, 0.0832, 0.0014], ["O", 0.2457, 0.3716, 0.165], ["O", 0.9751, 0.7863, 0.1816], ["Hf", 0.2537, 0.36, 0.3335], ["O", 0.6481, 0.2058, 0.7889], ["O", 0.0894, 0.037, 0.0696], ["O", 0.4151, 0.5051, 0.6369], ["O", 0.2026, 0.3872, 0.6472], ["La", 0.636, 0.8574, 0.9614], ["O", 0.8549, 0.0282, 0.0386], ["La", 0.2925, 0.9879, 0.0568], ["O", 0.2256, 0.8194, 0.9671], ["Hf", 0.0772, 0.4789, 0.0376], ["O", 0.6849, 0.5136, 0.5588], ["La", 0.5439, 0.7346, 0.251], ["O", 0.9553, 0.1369, 0.8548], ["La", 0.1294, 0.6762, 0.2815], ["Hf", 0.7747, 0.1178, 0.8858], ["O", 0.9876, 0.5675, 0.6141], ["O", 0.6861, 0.5936, 0.1459], ["O", 0.0076, 0.4709, 0.2098], ["O", 0.8855, 0.4426, 0.4454], ["O", 0.4511, 0.9756, 0.8819], ["O", 0.4437, 0.7965, 0.0773], ["O", 0.9437, 0.1914, 0.2027], ["La", 0.8855, 0.9719, 0.2349], ["Hf", 0.828, 0.6157, 0.4933], ["O", 0.8492, 0.7644, 0.9604], ["O", 0.3171, 0.4117, 0.8835], ["O", 0.4897, 0.713, 0.4971], ["Hf", 0.9798, 0.1777, 0.0362], ["O", 0.9519, 0.9246, 0.587], ["O", 0.1827, 0.5103, 0.4242], ["O", 0.1686, 0.8292, 0.4506], ["Hf", 0.4872, 0.1498, 0.8764], ["Hf", 0.9229, 0.3362, 0.2981], ["La", 0.0151, 0.9078, 0.9173], ["Hf", 0.2122, 0.001, 0.4367], ["O", 0.359, 0.6651, 0.826], ["O", 0.085, 0.3104, 0.9803], ["Hf", 0.4544, 0.099, 0.3132], ["O", 0.0559, 0.7844, 0.7512], ["O", 0.5523, 0.307, 0.9961], ["O", 0.193, 0.606, 0.086], ["O", 0.4828, 0.24, 0.2014], ["O", 0.1504, 0.0971, 0.5793], ["La", 0.7686, 0.3379, 0.6521], ["La", 0.4229, 0.2845, 0.5749], ["O", 0.9711, 0.7062, 0.4293], ["O", 0.3473, 0.9389, 0.5557], ["O", 0.7537, 0.4839, 0.7889], ["O", 0.3389, 0.6671, 0.3187], ["O", 0.6643, 0.1029, 0.2748], ["O", 0.9078, 0.5436, 0.0128], ["Hf", 0.6578, 0.214, 0.1285], ["La", 0.305, 0.8786, 0.7574], ["Hf", 0.2615, 0.5274, 0.7565], ["O", 0.6302, 0.2894, 0.4984], ["O", 0.4444, 0.5262, 0.0579], ["O", 0.5145, 0.0928, 0.4805], ["O", 0.4082, 0.4376, 0.4056], ["O", 0.7416, 0.3426, 0.2325], ["O", 0.0867, 0.3076, 0.393], ["O", 0.2978, 0.0197, 0.2739], ["O", 0.3465, 0.1835, 0.9865], ["O", 0.1866, 0.0179, 0.8364], ["O", 0.7753, 0.9525, 0.8138], ["Hf", 0.5152, 0.8947, 0.5079], ["Hf", 0.0588, 0.759, 0.5756], ["Hf", 0.3415, 0.6747, 0.0026], ["La", 0.6688, 0.4852, 0.9806], ["O", 0.7977, 0.257, 0.0071], ["O", 0.6135, 0.6705, 0.8899], ["O", 0.705, 0.9396, 0.4758], ["O", 0.5044, 0.9188, 0.3305], ["O", 0.7236, 0.8318, 0.1586], ["O", 0.8007, 0.7284, 0.6351], ["Hf", 0.3451, 0.6011, 0.4838], ["Hf", 0.6986, 0.1248, 0.4532], ["O", 0.225, 0.6601, 0.6135], ["Hf", 0.0597, 0.4179, 0.5402], ["O", 0.7205, 0.6471, 0.3637], ["La", 0.5812, 0.6371, 0.6968], ["La", 0.6273, 0.4565, 0.3622], ["O", 0.3229, 0.2066, 0.4029], ["O", 0.7914, 0.101, 0.6108], ["O", 0.0405, 0.0315, 0.3861], ["O", 0.5861, 0.8615, 0.6693]]}, "run_times": ["r²SCAN and HSE06 on the channel's crystal in our DFT code (8 atoms): 26 s on 16 vCPUs (Intel Xeon).", "melt, quench and vibrations of the glass with PET-MAD, 6 runs (98 atoms): 1,473 to 1,861 s each on 4 vCPUs (AMD EPYC).", "r²SCAN relaxation of the glass in our DFT code, 6 runs (98 atoms): 194 to 507 s each on 16 vCPUs (AMD EPYC, Intel Xeon).", "levels of the glass in our DFT code, once with HSE06 and twice with dielectric-dependent PBE0, 6 runs (98 atoms): 481 to 1,260 s each on 16 vCPUs (AMD EPYC, Intel Xeon).", "melt and quench of the insulator on the channel with PET-MAD, 10 runs (216 atoms): 485 to 1,063 s each on 16 vCPUs (AMD EPYC, Intel Xeon).", "r²SCAN relaxation of the stack in our DFT code, 10 runs (216 atoms): 216 to 613 s each on 16 vCPUs (Intel Xeon)."]}